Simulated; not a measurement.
{"material": "amorphous In₆₅Hf₂₄Zr₁₁ oxide", "nominal_atomic_percent": {"Hf": 8.97, "In": 24.3, "O": 62.62, "Zr": 4.11}, "how_its_cells_were_made": "The learned potential PET-MAD-S 1.6 cooled 6 melts of about 99 atoms (starting temperature 4100 to 4500 K) at 95 to 280 K/ps, with its pressure corrected to DFT's, to 45% of their starting temperature, and then to 300 K in a few ps. VASP, in r²SCAN+rVV10 without spin, then relaxed each glass's atoms and volume at 0 K. Springs kept the hot anions from pairing. So fast a quench leaves more disorder than a real glass has, and the composition may really crystallise or unmix.", "cell": "Number 3 of 6. One cell's values scatter about the glass's.", "atoms_in_the_cell": {"Hf": 9, "In": 24, "O": 62, "Zr": 4}, "structure": {"method": "A learned potential's quench, last relaxed in r²SCAN+rVV10 by our DFT code.", "cubic_cell_side_angstrom": 11.0, "positions_angstrom": {"Hf": [[8.51, 4.82, 5.7], [3.66, 7.14, 8.38], [9.76, 8.69, 0.21], [6.08, 0.24, 0.6], [4.83, 7.92, 1.02], [0.72, 10.02, 4.88], [0.54, 5.14, 4.49], [8.96, 5.91, 9.81], [2.54, 3.77, 6.86]], "In": [[2.84, 1.18, 9.5], [0.31, 6.97, 7.23], [1.48, 7.02, 1.99], [3.83, 5.22, 3.52], [8.29, 6.79, 2.49], [8.08, 2.82, 2.88], [8.76, 10.4, 3.0], [5.7, 2.95, 5.72], [1.77, 9.16, 9.89], [9.66, 1.36, 10.99], [5.73, 4.68, 8.63], [2.53, 4.58, 10.24], [4.31, 2.64, 0.93], [6.54, 4.71, 0.79], [6.04, 6.91, 5.84], [2.21, 2.26, 3.62], [6.56, 1.1, 8.71], [1.16, 10.46, 1.78], [3.55, 10.9, 6.63], [10.19, 10.66, 7.93], [9.0, 8.15, 5.37], [10.44, 3.46, 8.5], [6.8, 10.32, 6.16], [10.3, 2.1, 5.18]], "O": [[1.48, 5.46, 6.35], [6.15, 2.82, 7.76], [7.81, 6.56, 4.53], [4.96, 1.29, 10.18], [6.08, 1.03, 5.16], [1.25, 3.12, 5.37], [10.05, 10.65, 1.17], [9.88, 5.71, 8.11], [5.67, 7.1, 8.9], [4.11, 7.5, 6.53], [9.84, 2.6, 1.58], [4.4, 0.7, 1.79], [10.26, 9.14, 3.92], [1.09, 3.94, 2.85], [7.28, 8.24, 6.91], [10.66, 6.16, 2.84], [3.42, 0.83, 4.57], [1.46, 3.74, 8.59], [9.77, 6.65, 0.46], [6.38, 6.71, 1.3], [5.49, 10.36, 7.91], [0.05, 0.46, 6.19], [8.39, 4.8, 1.89], [10.44, 1.44, 9.11], [4.69, 4.42, 10.69], [10.56, 8.87, 6.62], [6.46, 2.74, 1.44], [4.61, 9.13, 2.63], [1.21, 5.46, 0.51], [3.31, 1.93, 7.44], [4.82, 9.68, 5.21], [7.62, 9.48, 4.51], [3.55, 6.57, 1.76], [10.66, 9.53, 9.57], [9.78, 3.98, 4.26], [2.28, 9.26, 5.81], [0.74, 8.52, 0.78], [10.1, 6.25, 5.57], [7.34, 4.85, 9.88], [7.17, 3.78, 4.54], [8.4, 7.98, 9.71], [2.47, 2.63, 10.95], [7.68, 0.82, 10.51], [9.96, 4.18, 10.4], [4.06, 4.19, 5.54], [6.86, 0.17, 2.41], [8.06, 10.74, 7.86], [4.96, 6.81, 4.11], [2.14, 6.44, 4.02], [8.44, 8.69, 1.75], [2.14, 10.86, 0.06], [3.61, 8.03, 10.33], [0.84, 0.64, 3.5], [2.45, 10.48, 8.37], [1.92, 9.06, 3.24], [3.88, 3.32, 2.86], [5.99, 9.4, 10.83], [8.88, 1.24, 3.99], [9.35, 3.25, 6.77], [6.82, 5.25, 6.85], [3.65, 5.13, 8.32], [1.69, 7.4, 8.66]], "Zr": [[3.49, 8.28, 4.4], [6.73, 8.76, 8.88], [5.1, 0.02, 3.59], [10.58, 4.54, 1.42]]}}, "density": {"method": "The volume that VASP's r²SCAN+rVV10 gave after the learned potential's quench.", "known_error": "It was 4% from the measured density (root mean square) in 45 oxide glasses and dense films.", "g_per_cm3": 7.13}, "thermal_conductivity": {"method": "Calculated by the harmonic theory of Allen and Feldman, in r²SCAN+rVV10 without spin, by our plane-wave PAW DFT code. That relaxed the cell's atoms again at its volume, to 0.003 eV/Å, and found its force constants by perturbation theory, at 500 eV and Γ. They were interpolated to 4×4×4 wavevectors, with the long-ranged forces of the Born charges. A mode's diffusivity sums its couplings to the others by the heat flux, and we gave that sum's delta function a Gaussian's standard deviation of 1 meV, which is four spacings of the lower half of the modes. The modes have Bose–Einstein statistics, and the structure is frozen at every temperature. Anharmonicity, the long free paths of sound waves, any electrons' heat and a film's interfaces are left out.", "known_error": "It usually reads low, and it failed its check on films. For about 55 bulk oxide glasses at room temperature, it gave a median 0.8 of the measured value, and 0.65 to 1.1 for eight in ten. About a quarter of those were measured as diffusivities, which we multiplied by our own heat capacities. For 19 oxide and nitride films the median was 0.8 too, but that range was 0.5 to 1.6, and it predicted the changes between one laboratory's films no better than assuming none. In–Zn and In–Ga–Zn oxides read 0.45 to 0.75, and no oxide of Hf or Zr could be checked. Other temperatures are nearly unchecked, and the cold values can be much lower still, as Si₃N₄'s was at 100 K.", "at_300_k_w_per_m_k": 0.768, "along_x_y_and_z_at_300_k_w_per_m_k": [0.74, 0.716, 0.847], "by_temperature_w_per_m_k": {"100 K": 0.416, "150 K": 0.553, "200 K": 0.651, "250 K": 0.72, "300 K": 0.768, "400 K": 0.827, "500 K": 0.858, "600 K": 0.877}}, "dielectric_response": {"method": "Perturbation theory in r²SCAN+rVV10 by our DFT code, on a shifted 2×2×2 mesh, with the ions' part from the harmonic modes at Γ. One soft mode can dominate that part in a cell.", "known_error": "These weren't themselves checked against measurements. In 356 oxide cells both constants were a median 2% above those of a method in VASP, whose static constant erred by about 25% against measured oxides. That one was 1.6 to 1.8 times too high for five of nine films with much La or Zr, and only 0.4 to 0.6 of the four highest measured constants, those of Nb₂O₅, SrTa₂O₆, LaLuO₃ and a bismuth borate.", "electronic_dielectric_constant": 4.28, "static_dielectric_constant": 15.9, "mean_born_charges_e": {"Hf": 4.75, "In": 3.3, "O": -2.29, "Zr": 5.08}}, "notes_on_the_results": {"remarks": ["2 of the 6 melts showed Bragg peaks at first, and ended amorphous only when cooled again, faster."]}, "run_times": ["r²SCAN+rVV10 relaxation, perturbation theory with a field and Allen–Feldman sums in our DFT code (99 atoms): 650 s on 16 vCPUs (AMD EPYC)."]}